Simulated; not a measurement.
{"material": "amorphous Si₉₃La₇ oxide", "nominal_atomic_percent": {"La": 2.36, "O": 66.27, "Si": 31.37}, "how_its_cells_were_made": "The learned potential PET-MAD-S 1.6 cooled 6 melts of about 100 atoms (starting temperature 4100 to 4500 K) at 91 to 99 K/ps, with its pressure corrected to DFT's, to 45% of their starting temperature, and then to 300 K in a few ps. VASP, in r²SCAN+rVV10 without spin, then relaxed each glass's atoms and volume at 0 K. Springs kept the hot anions from pairing. So fast a quench leaves more disorder than a real glass has, and the composition may really crystallise or unmix.", "cell": "Number 1 of 6. One cell's values scatter about the glass's.", "atoms_in_the_cell": {"La": 2, "O": 67, "Si": 32}, "structure": {"method": "A learned potential's quench, last relaxed in r²SCAN+rVV10 by our DFT code.", "cubic_cell_side_angstrom": 11.788, "positions_angstrom": {"La": [[10.26, 2.0, 10.44], [4.8, 2.2, 1.6]], "O": [[3.37, 11.67, 1.53], [4.64, 7.54, 3.83], [3.93, 2.1, 6.42], [1.38, 5.82, 0.66], [11.29, 0.29, 6.43], [0.27, 3.55, 0.04], [5.19, 6.69, 8.9], [5.86, 4.99, 10.85], [1.75, 9.89, 9.27], [2.84, 4.23, 5.33], [5.6, 7.72, 11.22], [2.29, 5.2, 7.78], [9.15, 1.68, 5.65], [3.16, 0.09, 8.05], [7.06, 3.51, 1.37], [1.31, 10.44, 0.56], [0.7, 0.46, 8.82], [3.82, 11.48, 4.28], [9.28, 4.2, 7.2], [10.77, 10.27, 8.33], [0.46, 1.14, 0.2], [0.89, 5.38, 9.95], [11.37, 2.95, 6.38], [8.21, 3.32, 3.77], [1.89, 1.88, 4.84], [1.42, 11.69, 3.21], [9.16, 1.81, 1.77], [6.22, 10.5, 4.3], [11.07, 3.4, 9.02], [1.83, 8.0, 11.08], [10.63, 5.73, 11.55], [5.27, 1.53, 8.64], [5.35, 8.95, 1.74], [9.56, 4.36, 1.74], [3.58, 6.1, 10.96], [7.29, 0.39, 9.86], [5.79, 7.17, 6.33], [8.39, 11.31, 2.96], [11.22, 1.46, 4.13], [5.23, 11.62, 6.54], [6.89, 1.18, 4.45], [1.03, 2.43, 2.38], [9.89, 0.88, 8.61], [4.71, 4.91, 7.0], [7.61, 2.77, 8.68], [3.24, 6.82, 5.92], [2.98, 9.45, 2.9], [2.81, 2.61, 0.45], [7.11, 5.29, 7.83], [6.4, 2.63, 10.94], [6.06, 0.39, 2.1], [8.72, 3.79, 11.1], [10.96, 11.1, 10.87], [11.28, 8.63, 10.21], [7.83, 5.72, 0.27], [7.08, 3.21, 6.14], [6.48, 10.17, 11.4], [10.7, 11.38, 1.67], [2.7, 0.09, 10.64], [3.89, 9.76, 11.56], [4.33, 9.29, 5.74], [1.15, 7.49, 8.5], [8.54, 11.68, 0.26], [8.79, 9.92, 10.13], [11.54, 5.44, 7.49], [3.31, 7.31, 1.5], [4.17, 2.61, 3.7]], "Si": [[0.35, 5.13, 11.42], [8.48, 3.24, 2.2], [4.91, 10.72, 5.24], [10.76, 1.63, 5.67], [4.4, 0.93, 7.41], [9.28, 5.06, 0.3], [3.22, 5.28, 6.47], [0.96, 1.42, 3.63], [3.29, 2.69, 5.03], [7.83, 2.34, 5.01], [4.51, 7.71, 5.45], [0.99, 5.88, 8.42], [1.07, 8.5, 9.75], [2.9, 11.06, 3.02], [2.09, 11.48, 9.17], [10.83, 3.96, 7.54], [10.38, 9.93, 9.87], [2.54, 6.83, 0.16], [9.17, 0.18, 1.73], [11.1, 0.05, 8.0], [1.28, 2.47, 0.78], [5.73, 6.04, 7.51], [7.76, 3.85, 7.47], [6.85, 11.72, 3.4], [7.08, 4.15, 11.54], [5.36, 9.15, 0.13], [7.75, 10.97, 10.84], [11.79, 11.39, 0.46], [2.84, 10.92, 0.15], [4.08, 8.29, 2.52], [5.1, 6.37, 10.48], [6.59, 1.83, 9.53]]}}, "density": {"method": "The volume that VASP's r²SCAN+rVV10 gave after the learned potential's quench.", "known_error": "It was 4% from the measured density (root mean square) in 45 oxide glasses and dense films.", "caution": "Some of these results are doubtful; see the notes after them.", "g_per_cm3": 2.28, "notes_on_the_results": {"caution": ["In this cell, 14% of the volume lies over 2.2 Å from any atom, where another cell of this glass has 2%. Such holes can put the density, the conductivity and the dielectric constants far under a dense film's."]}}, "thermal_conductivity": {"method": "Calculated by the harmonic theory of Allen and Feldman, in r²SCAN+rVV10 without spin, by our plane-wave PAW DFT code. That relaxed the cell's atoms again at its volume, to 0.003 eV/Å, and found its force constants by perturbation theory, at 500 eV and Γ. They were interpolated to 4×4×4 wavevectors, with the long-ranged forces of the Born charges. A mode's diffusivity sums its couplings to the others by the heat flux, and we gave that sum's delta function a Gaussian's standard deviation of 1.5 meV, which is four spacings of the lower half of the modes. The modes have Bose–Einstein statistics, and the structure is frozen at every temperature. Anharmonicity, the long free paths of sound waves, any electrons' heat and a film's interfaces are left out.", "known_error": "It usually reads low, and it failed its check on films. For about 55 bulk oxide glasses at room temperature, it gave a median 0.8 of the measured value, and 0.65 to 1.1 for eight in ten. About a quarter of those were measured as diffusivities, which we multiplied by our own heat capacities. For 19 oxide and nitride films the median was 0.8 too, but that range was 0.5 to 1.6, and it predicted the changes between one laboratory's films no better than assuming none. In–Zn and In–Ga–Zn oxides read 0.45 to 0.75, and no oxide of Hf or Zr could be checked. Other temperatures are nearly unchecked, and the cold values can be much lower still, as Si₃N₄'s was at 100 K.", "at_300_k_w_per_m_k": 0.798, "along_x_y_and_z_at_300_k_w_per_m_k": [0.766, 0.765, 0.863], "by_temperature_w_per_m_k": {"100 K": 0.39, "150 K": 0.547, "200 K": 0.657, "250 K": 0.738, "300 K": 0.798, "400 K": 0.881, "500 K": 0.933, "600 K": 0.967}}, "dielectric_response": {"method": "Perturbation theory in r²SCAN+rVV10 by our DFT code, on a shifted 2×2×2 mesh, with the ions' part from the harmonic modes at Γ. One soft mode can dominate that part in a cell.", "known_error": "These weren't themselves checked against measurements. In 356 oxide cells both constants were a median 2% above those of a method in VASP, whose static constant erred by about 25% against measured oxides. That one was 1.6 to 1.8 times too high for five of nine films with much La or Zr, and only 0.4 to 0.6 of the four highest measured constants, those of Nb₂O₅, SrTa₂O₆, LaLuO₃ and a bismuth borate.", "electronic_dielectric_constant": 2.12, "static_dielectric_constant": 4.07, "mean_born_charges_e": {"La": 3.54, "O": -1.62, "Si": 3.18}}, "run_times": ["r²SCAN+rVV10 relaxation, perturbation theory with a field and Allen–Feldman sums in our DFT code (101 atoms): 970 s on 16 vCPUs (AMD EPYC)."]}